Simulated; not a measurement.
{"formula": "Sc2PdSi3", "space_group": "Fmmm", "property": "electric field gradients and quadrupole couplings", "method": {"name": "r²SCAN", "program": "our DFT code", "known_error": "In our tests on 74 crystals, 83 quadrupole couplings of various elements lay typically 10% from the measured ones, and within 25% four times in five, though small ones can be far off."}, "notes": ["The gradients are for atoms at rest. Vzz is the tensor's principal value of largest size. A coupling is the size of eQVzz/h, for the isotope's tabulated quadrupole moment Q (Stone, IAEA, INDC(NDS)-0833, 2021). A site's number counts its element's sites in the structure's order.", "The gradient at Pd is what is left of large parts that cancel. In our repeats of gradients over 0.3 × 10²¹ V/m² that passed our other checks, our DFT code's and VASP's sizes differed by over a quarter at 3 of 36 sites of Pd and 12 of 55 of Pt."], "caution": "Some of these results are doubtful; see the notes after them.", "structure": {"cell": {"a": 7.509, "b": 7.97, "c": 13.823}, "sites": [["Sc", "8f", 0.25, 0.25, 0.25], ["Sc", "8g", 0.2439, 0, 0], ["Pd", "8i", 0, 0, 0.3326], ["Si", "8i", 0, 0, 0.1652], ["Si", "16m", 0, 0.2503, 0.0829]], "relaxed_in": "r²SCAN", "starting_structure": "a calculated one from the Alexandria database"}, "values": {"sites": {"Sc1": {"Vzz_1e21_V_per_m2": 1.35, "asymmetry": 0.45, "Vzz_axis": "along c", "isotope": "45Sc", "quadrupole_coupling_size_MHz": 7.2, "highest_NQR_line_MHz": 1.51}, "Sc2": {"Vzz_1e21_V_per_m2": 0.97, "asymmetry": 0.68, "Vzz_axis": "along b", "isotope": "45Sc", "quadrupole_coupling_size_MHz": 5.14, "highest_NQR_line_MHz": 1.05}, "Pd": {"Vzz_1e21_V_per_m2": 5.41, "asymmetry": 0.03, "isotope": "105Pd", "quadrupole_coupling_size_MHz": 86.3, "highest_NQR_line_MHz": 25.9}, "Si1": {"Vzz_1e21_V_per_m2": -1.61, "asymmetry": 0.58}, "Si2": {"Vzz_1e21_V_per_m2": -1.71, "asymmetry": 0.37}}}, "ground_state": {"method": "r²SCAN", "program": "our DFT code", "energy_above_hull_meV_per_atom": 40, "magnetic_order": "none"}, "notes_on_the_results": {"notes": ["At Pd, Si1 and Si2, a coarser mesh of k-points may change the gradient by up to a quarter, or by 0.04 × 10²¹ V/m² where it is small."]}, "run_times": {"this_property": ["Our DFT code, r²SCAN single point with electric field gradients, 2 runs (12 atoms): 10 s (512 k-points) and 14 s (972 k-points) on 16 vCPUs (AMD EPYC)."]}}